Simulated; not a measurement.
{"formula": "YMgPt6", "space_group": "P4/mmm", "property": "Bader charges", "method": {"name": "r²SCAN, with Bader's analysis of the density", "program": "our DFT code", "known_error": "In our tests on over 100 crystals, our DFT code's and VASP's mean charges of an element differed by 0.01 e in the median, and by about 0.3 e at most, in perchlorates, where our DFT code's match a calculation with all the electrons."}, "notes": ["Sites are numbered by element in the order of the structure's list, and are given only where an element's atoms differ by 0.05 e or more.", "A Bader charge is not an oxidation state: in a salt it's usually smaller, and in an alloy it also counts how the atoms share the space.", "Our own script averages the atoms' charges, and gives any maximum of the density on a bond between two like atoms of a non-metal or metalloid to those atoms.", "Electrons between the atoms, as in an electride, count as an atom's unless the density has a maximum there.", "The values leave out spin–orbit coupling."], "structure": {"cell": {"a": 4.027, "c": 7.983}, "sites": [["Y", "1a", 0, 0, 0], ["Mg", "1b", 0, 0, 0.5], ["Pt", "1c", 0.5, 0.5, 0], ["Pt", "1d", 0.5, 0.5, 0.5], ["Pt", "4i", 0, 0.5, 0.2627]], "relaxed_in": "r²SCAN", "starting_structure": "a calculated one from the Alexandria database"}, "values": {"mean_charges_e": {"Y": 1.79, "Mg": 1.66, "Pt": -0.57}, "charges_of_unlike_sites_e": {"Pt1": -0.63, "Pt2": -0.48, "Pt3": -0.58}, "mean_basin_volumes_Å3": {"Y": 12.0, "Mg": 5.0, "Pt": 18.7}}, "ground_state": {"method": "r²SCAN", "program": "our DFT code", "energy_above_hull_meV_per_atom": 8, "magnetic_order": "none"}, "run_times": {"this_property": ["Our DFT code, r²SCAN single point with Bader charges (8 atoms, 648 k-points): 22 s on 4 vCPUs (AMD EPYC)."]}}